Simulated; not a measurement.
{"formula": "Zr2MnAg", "space_group": "P4/mmm", "property": "magnetocrystalline anisotropy and orbital moments", "method": {"name": "r²SCAN with spin–orbit coupling, in the projected form, by second variation, summed by tetrahedra", "program": "dft", "known_error": "On 20 ferromagnetic metals in our tests, given their measured structures and orders, it had the measured easy direction for 16 and the anisotropy constant within a factor of two for 10, but another order can reverse its sign. r²SCAN has no unique form for spins that can tilt. On 60 random magnets with small cells, in the DFT code but with smearing, older PAW data and coarser k-meshes, the spin–orbit part in its multicollinear form, which we trust less, differed from the projected form's by a median of 21%, and had the other sign for 6. In the projected form, second variation came within 10% of self-consistent runs for 56 of the 58 of those that had both."}, "notes": ["The anisotropy field is 2K/M, the magnetic hardness is √(K/μ₀M²), and the bound on the energy product is for a coercivity as large as that field.", "The anisotropy is for 0 K, and includes the dipolar energy. We haven't tested the orbital moments against measurements.", "The remaining notes are on the crystal's structure and ground state.", "r²SCAN can give a metal moments that are too large, or that the real one lacks, and can choose the wrong order."], "structure": {"cell": {"a": 3.084, "c": 8.142}, "sites": [["Zr", "2g", 0, 0, 0.2365], ["Mn", "1c", 0.5, 0.5, 0], ["Ag", "1d", 0.5, 0.5, 0.5]], "relaxed_in": "r²SCAN", "starting_structure": "a calculated one from the Alexandria database"}, "values": {"anisotropy_constant_MJ_per_m3": 0.11, "anisotropy_energy_meV_per_magnetic_atom": 0.054, "easy_axis": "c", "direction_is_clear_of_the_k_point_error": true, "anisotropy_field_T": 0.93, "magnetic_hardness_parameter": 1.24, "bound_on_the_energy_product_kJ_per_m3": 18, "spin_magnetisation_T": 0.3, "orbital_moments_μB": {"spins along c": {"Zr": -0.021, "Mn": -0.003}, "spins along a": {"Zr": -0.012, "Mn": 0.0}}}, "ground_state": {"method": "r²SCAN", "program": "dft", "energy_above_hull_meV_per_atom": 69, "magnetic_order": "ferrimagnetic"}, "notes_on_the_results": {"notes": ["Spin–orbit coupling is added to the collinear state by second variation. In r²SCAN the spin moments within atomic spheres are Zr −0.52, Mn 3.62 μB. The magnetic atoms are taken to be those of Mn.", "The easy axis is c. Spins at right angles to it, along a, cost 0.054 meV per magnetic atom more, so K = 0.111 MJ/m³, to within about 0.022 from the k-points and how they are summed.", "In meV per magnetic atom, the energy along a less that along c is made of +0.173 from spin–orbit coupling in second variation with smearing, −0.004 from removing the smearing and −0.115 from the dipolar fields between the atoms (without a sample's shape). Half the change in each element's spin–orbit energy is Zr +0.160, Mn −0.037, Ag +0.048. That splits what two elements cause together equally between them, and would add up to the first part if second order were exact.", "Orbital moments are means over a site's atoms, projected on orthogonalised (Löwdin) atomic orbitals, in second variation, and positive where parallel to the atom's spin.", "The dipolar part is summed over the spin density of the run without spin–orbit coupling. It leaves out each atom's field on itself, taking an atom to be all the points that lie nearest to it.", "In its projected form, r²SCAN sees the spin density only along the direction that is being tested, so a tilt of the spins away from that direction has no exchange field.", "The finest k-mesh has 3,888 points. The directions' energies are summed on it by tetrahedra, which have no smearing but converge more slowly with the k-mesh. The density, the spin and orbital moments and the elements' shares have a Gaussian smearing of 0.1 eV. The PAW data and the cutoff, of 528 eV, are the defaults of the DFT code."]}, "run_times": {"this_property": ["r²SCAN single point (4 atoms, 486 k-points, spin-polarised): 12 s on 4 vCPUs (Intel Xeon).", "NumPy and SciPy, dipolar sum over the spin density: 2 s on 4 vCPUs (Intel Xeon).", "r²SCAN single point with force-theorem magnetic anisotropy, continued from the converged state (4 atoms, 486 k-points, 3,888-point k-mesh for the non-self-consistent bands, spin-polarised): 73 s on 4 vCPUs (Intel Xeon).", "Together these used 5.8 vCPU-minutes."]}}